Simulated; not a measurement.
{"formula": "BaMnO3", "space_group": "P6_3mc", "property": "relaxed structure and ground state", "method": {"name": "PBE", "program": "dft", "in_general": "The crystal is relaxed with density functional theory in a plane-wave PAW code, using PBE, a GGA functional, with spin. DFT starts from a learned potential's guess (PET-MAD or PET-OMat) where that lies near the starting structure, and from the starting structure too where the guess goes far. A few collinear magnetic orders are tried wherever a moment survives, and the relaxation keeps the starting symmetry unless such an order lowers it. All this is at 0 K, for perfectly ordered crystals, without zero-point energy, spin–orbit coupling, a Hubbard U or long-range dispersion forces."}, "values": {"volume_Å3_per_atom": 13.83, "density_g_per_cm3": 5.77, "formation_energy_eV_per_atom": -2.313, "band_gap_eV": 1.86, "least_direct_gap_eV": 2.07, "magnetic_order": "antiferromagnetic", "net_spin_moment_μB_per_formula_unit": 0.0, "largest_atomic_spin_moment_μB": 2.2}, "structure": {"cell": {"a": 5.753, "c": 4.825}, "sites": [["Ba", "2b", "1/3", "2/3", 0], ["Mn", "2a", 0, 0, 0.2269], ["O", "6c", 0.1486, 0.8514, 0.476]], "relaxed_in": "PBE", "starting_structure": "a calculated one from the Materials Project", "before_relaxation": {"space_group": "P6_3mc", "cell": {"a": 5.721, "c": 4.882}, "sites": [["Ba", "2b", "1/3", "2/3", 0], ["Mn", "2a", 0, 0, 0.2344], ["O", "6c", 0.1477, 0.8523, 0.4842]]}}, "measured": ["Measured at an unlisted temperature, in space group P6_3/mmc: a = 5.699 Å and c = 4.815 Å (Cussen and Battle, Chemistry of Materials 12, 831, 2000; COD 4002228). The relaxed volume is 2.1% larger. The relaxed crystal is less symmetric than the measured one: its cell's shape differs by strains of up to 0.5%, and its atoms are displaced by up to 0.09 Å."], "notes_on_the_results": {"notes": ["Relaxed BaMnO₃: space group P6_3mc, 10 atoms in the primitive cell, 13.83 Å³ per atom, 5.77 g/cm³", "Neighbours: Ba has 12 O (6 at 2.88, 3 at 2.94 and 3 at 3.13 Å) [BaO₁₂ anticuboctahedron]. Mn has 6 O at 1.91 Å and 2 Mn at 2.41 Å [MnO₆ octahedron, angles 84 to 96°]. O has 2 Mn at 1.91 Å (78° apart) and 4 Ba (2 at 2.88, 1 at 2.94 and 1 at 3.13 Å). The shortest Ba–Mn distance is 3.50 Å.", "DFT ends in this structure both from the starting structure and from a learned potential's guess.", "Formation energy: −2.313 eV per atom, from bcc Ba (space group Im-3m), α-Mn (space group I-43m, taken as ferrimagnetic, unlike the real metal) and O₂ molecules.", "Magnetism: antiferromagnetic, with no net moment. Spins are opposed in all of the Mn–Mn pairs at 2.41 Å. The spins form alternating (102) layers, 2.2 Å apart. The moments within atomic spheres, whose radii are about 0.4 of each atom's shortest bond and so grow with it, are Mn ±2.20 μB.", "This is the lowest state found from 18 collinear starts. On one structure close to the final one, rougher runs with fewer k-points give the states these energies in meV per Mn, by the share of Mn–Mn pairs that are opposed: this order (all at 2.41 Å and 2/3 at 5.75 Å), −258; all at 2.41 Å and none at 5.75 Å, −256; half at 2.41 Å and 2/3 at 5.75 Å, −143; half at 2.41 Å and none at 5.75 Å, −141; parallel, 0. With each relaxed and with the full k-points, this state lies 229 meV per Mn below parallel spins. The list leaves out further states, from −4.2 up.", "Band gap (PBE): 1.86 eV, indirect. The least direct gap is 2.07 eV. That is in the zone of the magnetic cell, which is twice as large as the crystal's primitive cell and folds its bands."]}, "run_times": {"this_calculation": ["The learned potential PET-OMat, first guess at the structure, which DFT may not use (10 atoms): 10 s on 4 vCPUs (Intel Xeon).", "PBE single point, 25 runs: from 4 s (10 atoms, 5×5×5 k-mesh, light settings) to 27 s (20 atoms, 90 k-points, spin-polarised, light settings) on 4 vCPUs, summing to 5.7 min.", "PBE single point, 4 runs (20 atoms, spin-polarised): from 8 s to 35 s (both of those: 108 k-points, light settings) on 16 vCPUs, summing to 83 s.", "PBE relaxation, 2 runs (10 atoms, spin-polarised, 4 steps): 12 s (80 k-points) and 17 s (150 k-points) on 4 vCPUs (Intel Xeon).", "PBE relaxation, 5 runs (20 atoms, spin-polarised): from 13 s (144 k-points, 2 steps) to 36 s (32 k-points, 8 steps) on 16 vCPUs (AMD EPYC), summing to 91 s.", "PBE single point with band energies, 2 runs (20 atoms, 144 k-points, spin-polarised): 27 s (bands at 24 k-points) and 28 s (bands at 72 k-points) on 16 vCPUs.", "Together these used 86 vCPU-minutes."]}}